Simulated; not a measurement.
{"formula": "FeCr2Se4", "space_group": "C2/m", "property": "quasiparticle band gap", "method": {"name": "G₀W₀ from r²SCAN, without phonons or spin–orbit coupling", "program": "VASP 6.6.1", "known_error": "In our tests on 16 magnetic insulators of 3d metals, G₀W₀ from r²SCAN missed the measured gap, mostly an optical one, by 0.35 eV on average and by 1.1 at worst, and was usually too narrow."}, "notes": ["VASP gives the quasiparticle levels, in the ground state's magnetic order, and our own scripts extrapolate them in k-points and basis and interpolate them between k-points.", "The remaining notes are on the crystal's structure and ground state.", "r²SCAN's large moments can open a gap in a chalcogenide or pnictide of Fe, Co or Ni that is really a metal, as FeSe is, though a real gap may also be over twice as wide.", "r²SCAN can choose the wrong magnetic order, or give one to a crystal that really has none."], "caution": "The crystal's structure or ground state is in some doubt; see the notes after the results.", "values": {"band_gap_eV": null, "numerical_error_eV": 0.3}, "structure": {"cell": {"a": 13.468, "b": 3.65, "c": 6.29, "beta": 118.41}, "sites": [["Fe", "2a", 0, 0, 0], ["Cr", "4i", 0.2563, 0, 0.2374], ["Se", "4i", 0.1228, 0, 0.7909], ["Se", "4i", 0.3643, 0, 0.7028]], "relaxed_in": "r²SCAN", "starting_structure": "a calculated one from the Materials Project"}, "ground_state": {"method": "r²SCAN", "program": "our DFT code", "energy_above_hull_meV_per_atom": 23, "band_gap_eV": 0.44, "magnetic_order": "antiferromagnetic"}, "notes_on_the_results": {"notes": ["The gap is roughly 0.9 eV, but its numerical error is too large for it to be given as a value.", "By their charge within the atoms' spheres, at the nearest k-points that were calculated, the states at the top are 67% Fe d and 10% Cr d, and those at the bottom 64% Fe d and 13% Cr d. In these runs r²SCAN's own gap is 0.45 eV, and these two states lie 0.52 eV apart in it. The electrons' permittivity ε∞, in the RPA on r²SCAN's orbitals, is 14.5 on the finest mesh. The quasiparticles' weights Z are 0.60 at the top and 0.61 at the bottom.", "Convergence: meshes of 3, 24 and 36 k-points, with the screening and the empty bands cut off at 100 eV, put the two edge states 0.77 eV apart. Extrapolating the mesh changes that by 0.00 eV, and extrapolating the basis by +0.17 eV. These steps are numerical, and only their sum is G₀W₀'s gap. The basis's effect was found by G₀W₀ from r²SCAN+U on a coarse mesh, in the chemical cell with parallel spins, with cutoffs of up to 390 eV, and carried to these states by a fit on their orbitals. The gap's numerical error is about ±0.30 eV, mostly from the basis.", "The basis's effect was found from orbitals whose gap on the coarse mesh is 1.0 eV, far from r²SCAN's. In our tests on three fluorides of Cu and Cr with such a difference, that effect was wrong by up to 0.6 eV, in either direction. The numerical error allows only 0.15 eV for this.", "The remaining notes are on the crystal's structure and ground state.", "Against the structure on which the magnetic orders were first compared, the lowest one's relaxation strains the crystal by up to 2.0% and shifts atoms by up to 0.06 Å."]}, "run_times": {"this_property": ["Our DFT code, r²SCAN single point with band energies (14 atoms, 180 k-points, bands at 13 k-points, spin-polarised): 20 s on 16 vCPUs (AMD EPYC)."]}}